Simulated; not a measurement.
{"formula": "Cu7Ge", "space_group": "Fm-3m", "property": "relaxed structure and formation energy", "method": {"name": "r²SCAN", "program": "dft", "known_error": "On alloys and other crystals with few anions or none in our tests, it missed measured formation enthalpies by 0.05 eV per atom and volumes by 1.5% on average. Its competing phases and elements may have used one too. Put on one zero, their energies agreed within 0.13 meV per atom in nine of ten, but about one magnetic run in fifty ended in another state."}, "notes": ["A learned potential took the relaxation's first steps, and DFT finished it. No distortion of lower symmetry was looked for, except any that an order of spins or orbitals brings, so the crystal may be unstable against one.", "The hull is built from a list of measured and predicted phases of these elements, in the same method. Most of those were relaxed by a learned potential and then loosely by DFT, which in a few left the potential's cell as it was.", "In our tests the cohesive energies of 22 transition metals missed by 0.4 eV per atom on average, and a compound carries its elements' errors in proportion.", "The states at the Fermi level are averaged over about 0.1 eV.", "A label such as Cu1 counts that element's sites, in the structure's order.", "The formation energy is relative to fcc Cu and diamond Ge.", "Our list of phases has no other structure of this formula, so none was compared."], "values": {"formation_energy_eV_per_atom": 0.011, "energy_above_hull_meV_per_atom": 11, "cohesive_energy_eV_per_atom": 3.88, "band_gap_eV": 0.0, "states_at_fermi_level_per_eV_per_atom": 0.23, "unenhanced_sommerfeld_coefficient_mJ_per_K2_per_mol_of_atoms": 0.55, "density_g_per_cm3": 9.05, "volume_Å3_per_atom": 11.87, "magnetic_order": "none", "dimensions_of_bonding": 3, "is_polar": false, "nearest_neighbours_Å": {"Cu–Cu": 2.56, "Cu–Ge": 2.56}, "neighbours": {"Cu1": "12 Cu at 2.56 Å [cuboctahedron]", "Cu2": "10 Cu at 2.56 Å and 2 Ge at 2.56 Å [cuboctahedron]", "Ge": "12 Cu at 2.56 Å [cuboctahedron]"}, "lowest_mixture_of_other_formulas": [{"formula": "Cu", "share_of_atoms": 0.875}, {"formula": "Ge", "share_of_atoms": 0.125}], "energy_above_that_mixture_meV_per_atom": 11}, "structure": {"cell": {"a": 7.241}, "sites": [["Cu", "4a", 0, 0, 0], ["Cu", "24d", 0, 0.25, 0.25], ["Ge", "4b", 0.5, 0.5, 0.5]], "relaxed_in": "r²SCAN", "before_relaxation": {"source": "a calculated one from the Alexandria database", "space_group": "Fm-3m", "cell": {"a": 7.341}, "sites": [["Cu", "4a", 0, 0, 0], ["Cu", "24d", 0, 0.25, 0.25], ["Ge", "4b", 0.5, 0.5, 0.5]]}}, "notes_on_the_results": {"notes": ["The relaxed crystal is itself among the listed phases, one from Alexandria.", "No lower state came from starting with parallel spins."]}, "run_times": {"relaxation_and_ground_state": ["The learned potential PET-MAD, first guess at the structure, which DFT may not use (8 atoms): 20 s on 4 vCPUs (AMD EPYC).", "r²SCAN single point, 5 runs (8 atoms): from 3 s (7×7×7 k-mesh, light settings) to 7 s (7×7×7 k-mesh, spin-polarised, light settings) on 4 vCPUs, summing to 24 s.", "r²SCAN relaxation (8 atoms, 432 k-points, 6 steps): 6 s on 4 vCPUs (Intel Xeon Platinum 8559C).", "r²SCAN single point with band energies (8 atoms, 8×8×8 k-mesh, bands at 96 k-points): 34 s on 4 vCPUs (AMD EPYC 7R43).", "Together these used 5.6 vCPU-minutes."]}}